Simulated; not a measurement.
{"formula": "Cs3AuBrF", "space_group": "P2_1/m", "property": "relaxed structure and formation energy", "method": {"name": "r²SCAN+rVV10", "program": "our DFT code"}, "notes": ["The values with spin–orbit coupling rest on a further run, with no atom moved. All the others leave it out. In our tests on six compounds, our DFT code and VASP differed by 0.01 eV per atom on average in the coupling's effect on the formation energy.", "The hull is built from a list of measured and predicted phases of these elements, in the same method. Most of those were relaxed by a learned potential and then loosely by DFT, which in a few left the potential's cell as it was.", "In our tests the cohesive energies of 22 transition metals missed by 0.4 eV per atom on average, and a compound carries its elements' errors in proportion.", "A label such as Cs1 counts that element's sites, in the structure's order.", "The formation energy is relative to bcc Cs, fcc Au, solid Br₂ and F₂ molecules.", "Our list of phases has no other structure of this formula, so none was compared.", "In our tests on compounds of Rh, Ir, Pd, Pt or Au with oxygen or a halogen, the gap in r²SCAN+rVV10 was typically 30 to 50% narrower than HSE06's, which may itself be too wide."], "structure": {"cell": {"a": 10.356, "b": 4.927, "c": 10.586, "beta": 97.69}, "sites": [["Cs", "2e", 0.0961, 0.25, 0.3296], ["Cs", "2e", 0.3329, 0.25, 0.9991], ["Cs", "2e", 0.6009, 0.25, 0.3525], ["Au", "2e", 0.6632, 0.25, 0.7115], ["Br", "2e", 0.1471, 0.25, 0.6648], ["F", "2e", 0.5977, 0.25, 0.0981]], "relaxed_in": "r²SCAN+rVV10", "before_relaxation": {"source": "a calculated one from the Alexandria database", "space_group": "P2_1/m", "cell": {"a": 10.757, "b": 5.048, "c": 11.31, "beta": 98.97}, "sites": [["Cs", "2e", 0.0949, 0.25, 0.3441], ["Cs", "2e", 0.3358, 0.25, 0.9922], ["Cs", "2e", 0.6037, 0.25, 0.3416], ["Au", "2e", 0.6693, 0.25, 0.6987], ["Br", "2e", 0.1456, 0.25, 0.6646], ["F", "2e", 0.5932, 0.25, 0.0975]]}}, "values": {"formation_energy_eV_per_atom": -1.646, "energy_above_hull_meV_per_atom": 121, "cohesive_energy_eV_per_atom": 3.07, "band_gap_eV": 3.29, "gap_is_direct": false, "least_direct_gap_eV": 3.43, "density_g_per_cm3": 4.31, "volume_Å3_per_atom": 44.61, "magnetic_order": "none", "formation_energy_with_spin_orbit_eV_per_atom": -1.623, "band_gap_with_spin_orbit_eV": 3.27, "least_direct_gap_with_spin_orbit_eV": 3.39, "dimensions_of_bonding": 3, "is_polar": false, "nearest_neighbours_Å": {"Cs–F": 2.69, "Cs–Br": 3.52, "Cs–Au": 3.57}, "neighbours": {"Cs1": "3 Br (1 at 3.52 and 2 at 3.53 Å) and 2 Au at 3.57 Å [CsBr₃, with angles of 89 and 90°]", "Cs2": "3 F at 2.80 Å, 1 Br at 3.80 Å and 2 Au at 3.93 Å [CsF₃Br, all to one side, with angles of 77, 81, 123 and 134°]", "Cs3": "1 F at 2.69 Å, 2 Br at 3.61 Å and 3 Au (2 at 3.68 and 1 at 3.77 Å)", "Au": "7 Cs at 3.57 to 3.93 Å", "Br": "6 Cs at 3.52 to 3.80 Å [BrCs₆ octahedron, angles 77 to 105°]", "F": "4 Cs (1 at 2.69 and 3 at 2.80 Å)"}, "lowest_mixture_of_other_formulas": [{"formula": "CsBr", "space_group": "Pm-3m", "share_of_atoms": 0.333, "formation_energy_eV_per_atom": -2.06, "structure_is_from": "the Materials Project"}, {"formula": "CsF", "space_group": "Fm-3m", "share_of_atoms": 0.333, "formation_energy_eV_per_atom": -2.919, "structure_is_from": "the Materials Project"}, {"formula": "CsAu", "space_group": "Cmcm", "share_of_atoms": 0.333, "formation_energy_eV_per_atom": -0.321, "structure_is_from": "Alexandria"}], "energy_above_that_mixture_meV_per_atom": 121}, "notes_on_the_results": {"notes": ["DFT reaches this structure both by itself and after a learned potential has taken the relaxation's first steps. No distortion of lower symmetry was looked for, except any that an order of spins or orbitals brings, so the crystal may be unstable against one.", "The CsAu in the mixture lies 4 meV per atom below a measured form, which is in space group Pm-3m (COD 1517937).", "No moments survive from a start with parallel spins.", "The band gap is indirect, from a point near k = (0.5, 0.47, −0.42) to a point near k = (0.45, 0, −0.23). The least direct gap lies at a point near k = (0.47, 0, −0.36). Here k is in the reciprocal axes of the conventional cell."], "on_the_method": {"known_error": "On compounds with a large volume per atom in our tests, it missed measured formation enthalpies by 0.06 eV per atom and volumes by 1.7% on average. Its competing phases and elements may have used any of our builds. Put on one zero, their energies agreed within 0.13 meV per atom in nine of ten, but about one magnetic run in fifty ended in another state."}}, "run_times": {"relaxation_and_ground_state": ["The learned potential PET-MAD, first guess at the structure, which DFT may not use (12 atoms): 12 s on 4 vCPUs (AMD EPYC).", "Our DFT code, r²SCAN+rVV10 single point, 3 runs (12 atoms): from 12 s (12 k-points) to 29 s (16 k-points, spin-polarised) on 4 vCPUs (Intel Xeon), summing to 69 s.", "Our DFT code, r²SCAN+rVV10 relaxation, 4 runs (12 atoms): from 10 s (72 k-points, 2 steps) to 12 s (12 k-points, 2 steps) on 16 vCPUs (Intel Xeon), summing to 45 s.", "Our DFT code, r²SCAN+rVV10 single point with band energies, 3 runs (12 atoms, 24 k-points): from 12 s (bands at 45 k-points) to 15 s (bands at 86 k-points) on 16 vCPUs (Intel Xeon), summing to 42 s.", "Our DFT code, r²SCAN+rVV10+SOC single point with band energies (12 atoms, 12 k-points, bands at 16 k-points): 19 s on 16 vCPUs (Intel Xeon).", "Together these used 34 vCPU-minutes."]}}